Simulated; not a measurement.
{"formula": "AgIn2AsSe2", "space_group": "I-4m2", "property": "orbital make-up of the electronic states", "method": {"name": "r²SCAN+rVV10, with Löwdin's projections of the states", "program": "our DFT code", "known_error": "In our tests on 61 crystals, our DFT code and VASP agreed within 0.05 eV on a centre and 1 point on a share nine times in ten, but another choice of orbitals often changes a share by 10 to 60% of itself, and typically moves a centre by 0.1 eV, or by 0.3 for an early metal's d and 0.7 for a metal's p."}, "notes": ["Our DFT code projects the states on free atoms' orbitals, made orthogonal by Löwdin's method, and our own script averages over energy, so counts and shares are approximate.", "A shell's centre is the mean energy of the middle 80% of its filled states, over all its element's atoms, and its marks are the means around their 10% and 90% points. Its count includes its share of the bonds, so a formally empty shell has one too.", "Energies are from the valence-band top, and states are counted down to −12 eV, or −17 for In 5s, In 5p, As 4s, As 4p and Se 4p. A shell may have gaps between its marks, so its centre is a mean and needn't be a level. Weight in a distant band can pull a mark far out, and the centre too.", "The shares of the highest filled and the lowest empty state are means over any states that are degenerate with them. Those within 0.3 eV can differ, since a flatter band nearby can outweigh that state.", "The rest of the states lies in shells that aren't named, such as most elements' outer s, or in no orbital, as between the atoms. Most metals' empty p shells aren't projected on, so their neighbours' counts and shares take in part of that weight.", "These states are calculated without spin–orbit coupling, which would split In 5p and Se 4p.", "The remaining notes are on the crystal's structure and ground state.", "r²SCAN+rVV10 puts Cu's and Ag's filled d levels too high, so such a compound's gap is typically 0.6 to 1.1 eV too narrow, and can close."], "caution": "Some of these results are doubtful; see the notes after them.", "values": {"filled_shells": {"Ag 4d": {"electrons_per_atom": 9.8, "centre_eV": -3.31, "lower_mark_eV": -4.3, "upper_mark_eV": -1.4}, "In 5s": {"electrons_per_atom": 1.0, "centre_eV": -6.18, "lower_mark_eV": -12.0, "upper_mark_eV": -3.4}, "In 5p": {"electrons_per_atom": 1.6, "centre_eV": null, "lower_mark_eV": null, "upper_mark_eV": -1.6}, "As 4s": {"electrons_per_atom": 1.5, "centre_eV": -10.85, "lower_mark_eV": -12.6, "upper_mark_eV": -7.1}, "As 4p": {"electrons_per_atom": 3.8, "centre_eV": -2.84, "lower_mark_eV": -5.9, "upper_mark_eV": -1.1}, "Se 4p": {"electrons_per_atom": 4.7, "centre_eV": -2.91, "lower_mark_eV": -5.3, "upper_mark_eV": -0.8}}, "shares_within_0.3_eV_of_the_valence_band_top_percent": {"Se 4p": 59, "Ag 4d": 21, "As 4p": 16, "In 5p": 1, "the rest": 2}, "shares_within_0.3_eV_of_the_conduction_band_bottom_percent": {"In 5s": 35, "Se 4p": 19, "As 4s": 6, "As 4p": 5, "Ag 4d": 4, "In 5p": 3, "the rest": 28}, "shares_of_the_highest_filled_state_percent": {"Se 4p": 57, "As 4p": 21, "Ag 4d": 19, "the rest": 2}, "shares_of_the_lowest_empty_state_percent": {"In 5s": 44, "As 4s": 8, "Se 4p": 8, "In 5p": 2, "Ag 4d": 1, "the rest": 37}}, "structure": {"cell": {"a": 4.247, "c": 18.492}, "sites": [["Ag", "2a", 0, 0, 0], ["In", "4e", 0, 0, 0.3327], ["As", "2c", 0, 0.5, 0.25], ["Se", "4f", 0, 0.5, 0.5841]], "relaxed_in": "r²SCAN+rVV10", "starting_structure": "a calculated one, made by putting other elements into a structure from the Materials Project or the Crystallography Open Database and relaxing it with the learned potential PET-OMat"}, "ground_state": {"method": "r²SCAN+rVV10", "program": "our DFT code", "energy_above_hull_meV_per_atom": 15, "magnetic_order": "none"}, "notes_on_the_results": {"notes": ["Part of In 5p lies far down, among the s bands, which pull its lower mark down to −12.5 eV, and can pull its centre too, which comes out at −4.89 eV, so neither is given as a value.", "At the conduction-band bottom the band is so light that few k-points lie near it, so the shares within 0.3 eV of it may be off by 10 points."]}, "run_times": {"this_property": ["Our DFT code, r²SCAN+rVV10 single point with density of states (6 atoms, 9×9×9 k-mesh, 14×14×14 k-mesh for the density of states): 28 s on 16 vCPUs (AMD EPYC)."]}}